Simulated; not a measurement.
{"formula": "Nb3SeS3", "space_group": "P6_3/m", "property": "band gap", "method": {"name": "HSE06, without phonons or spin–orbit coupling", "program": "dft", "known_error": "In our tests HSE06 closed several narrow gaps, of up to 0.3 eV, and an optical one of 0.75 eV. A zero can also be false where the real crystal has a lower symmetry."}, "notes": ["The calculation keeps the crystal's symmetry, so it could miss a gap that needs orbitals or charges to order, or atoms to pair."], "structure": {"cell": {"a": 9.824, "c": 3.442}, "sites": [["Nb", "6h", 0.4799, 0.104, 0.25], ["Se", "2c", "1/3", "2/3", 0.25], ["S", "6h", 0.3517, 0.2891, 0.25]], "relaxed_in": "r²SCAN", "starting_structure": "a calculated one, made by putting other elements into a structure from the Materials Project or the Crystallography Open Database and relaxing it with the learned potential PET-OMat"}, "values": {"band_gap_eV": 0.0}, "ground_state": {"method": "r²SCAN", "program": "dft", "energy_above_hull_meV_per_atom": 38, "band_gap_eV": 0.0, "magnetic_order": "none"}, "run_times": {"this_property": ["HSE06 single point with band energies (14 atoms, 72 k-points, bands at 6 k-points): 4.4 min on 16 vCPUs (Intel Xeon).", "HSE06 single point (14 atoms, 72 k-points): 72 s on 16 vCPUs (Intel Xeon).", "Together these used 90 vCPU-minutes."]}}